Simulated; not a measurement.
{"formula": "Li4TiTe3O12", "space_group": "P2", "property": "effective masses", "method": {"name": "r²SCAN without spin–orbit coupling or phonons, as the bare bands' conductivity masses, averaged over each edge's carriers at 300 K", "program": "The DFT code and BoltzTraP2 26.3.1"}, "notes": ["A carrier's mass is the harmonic mean over directions.", "The distance to the next band is the least at one k-point, among the states within 0.1 eV of the edge.", "Values are capped at 50 mₑ. A heavier mass is only rough, and the interpolation's noise can make it far too light.", "Coordinates of k are in the reciprocal axes of the conventional cell.", "The remaining notes are on the crystal's structure and ground state.", "The gap in r²SCAN is typically 20 to 30% too narrow, by our tests."], "caution": "Some of these results are doubtful; see the notes after them.", "values": {"electron_mass_mₑ": 6.6, "electron_masses_by_direction_mₑ": {"at 8° from [101]": 3.3, "at 9° from [10−1]": 7.1, "along b": "over 50"}, "electron_density_of_states_mass_mₑ": 6.4, "effective_density_of_conduction_states_at_300_K_per_cm3": 4.1e+20, "conduction_bottom_at": "zone-boundary point k = (0.5, 0.5, −0.5)", "distance_to_the_next_conduction_band_eV": 0.25, "hole_mass_mₑ": 3.8, "hole_masses_by_direction_mₑ": {"at 4° from [101]": 2.9, "along b": 3.0, "at 2° from [10−1]": 9.0}, "hole_density_of_states_mass_mₑ": 5.2, "effective_density_of_valence_states_at_300_K_per_cm3": 3e+20, "valence_top_at": "near k = (0.13, 0.5, 0.29)", "distance_to_the_next_valence_band_eV": 1.21}, "structure": {"cell": {"a": 4.995, "b": 8.794, "c": 5.128, "beta": 94.95}, "sites": [["Li", "1a", 0, 0, 0], ["Li", "1b", 0, 0.3889, 0.5], ["Li", "1c", 0.5, 0.82, 0], ["Li", "1d", 0.5, 0.5467, 0.5], ["Ti", "1a", 0, 0.5862, 0], ["Te", "1b", 0, 0.771, 0.5], ["Te", "1c", 0.5, 0.2911, 0], ["Te", "1d", 0.5, 0.0907, 0.5], ["O", "2e", 0.1961, 0.6033, 0.6881], ["O", "2e", 0.2188, 0.7434, 0.2102], ["O", "2e", 0.2082, 0.9156, 0.7005], ["O", "2e", 0.2677, 0.4386, 0.1342], ["O", "2e", 0.2826, 0.1348, 0.1453], ["O", "2e", 0.2947, 0.2654, 0.6625]], "relaxed_in": "r²SCAN", "starting_structure": "a calculated one from the Materials Project"}, "ground_state": {"method": "r²SCAN", "program": "dft", "energy_above_hull_meV_per_atom": 44, "magnetic_order": "none"}, "notes_on_the_results": {"notes": ["Electrons, whose edge lies at the zone-boundary point k = (0.5, 0.5, −0.5): 3.26 mₑ at 8° from [101], 7.06 at 9° from [10−1] and 110 along b, with a harmonic mean of 6.57. Their density-of-states mass, with all bands and valleys, is 6.45 mₑ. At the edge's own wavevector, the next band lies 0.40 eV higher. Among the states within 0.1 eV of the edge, that vertical distance falls to about 0.25 eV."], "on_the_method": {"known_error": "We have no test on bands as narrow as its electrons' and holes', whose masses depend strongly on the functional, and whose real carriers often hop as small polarons."}}, "run_times": {"this_property": ["r²SCAN single point with band energies, 5 runs (20 atoms, 48 k-points): from 13 s (bands at 80 k-points) to 41 s (bands at 320 k-points) on 16 vCPUs (Intel Xeon), summing to 2.5 min.", "r²SCAN single point with band energies (20 atoms, 48 k-points, bands at 1 k-point): 25 s on 4 vCPUs (Intel Xeon).", "BoltzTraP2, band interpolation and Boltzmann transport (20 atoms, 4 bands, 447 irreducible k-points): 8 s on 4 vCPUs (AMD EPYC).", "Together these used 41 vCPU-minutes."]}}